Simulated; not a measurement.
{"series": "Fluorite oxides with 6 Pr on cation sites and 3 anion vacancies, in a cell of 32 formula units, stress-free", "what_changes": "the host", "about": "These values are gathered from the members' own records, and the series may have further members that aren't given here. A pair of members is compared in the methods that have both. The methods disagree on it if two put it in opposite orders, each by more than any stated margin, and it's otherwise too close to tell if one is within that margin. Signs are counted likewise. A percentage is null where the mean size is within the margin. Agreement between methods doesn't show that they're right.", "quantities": [{"quantity": "the monoclinic (P2₁/c) phase's energy over the polar phase's, in meV per formula unit", "methods_and_checks": ["DFT, from structures that the learned potential PET-MAD proposed. Each semilocal functional has its own relaxations, and any other method is a single point on those of r²SCAN+rVV10. The nearest checks against measurements follow, for r²SCAN+rVV10. The tetragonal phase's energy over the monoclinic's at 0 K, against the heats of that change in hot HfO2 and ZrO2: 28% too high on 2 values (mark 30%); the change is 98% off. This missed our marks. Whether the dopants with which one lab found a high remanent polarisation (Y, La, Sr, Ba, Nd, Sm and Er) favour polar over monoclinic HfO2, at 6.25%, more than those with a low one (Al, Ga, In, Mg, Co and Ni): 42 of 42 pairs go the right way. This met our marks. The order within either group wasn't tested. Which way HfO2's phases move with more Y, Sr, Ba, Mg or Ce, against experiment: 5 of 6 go the right way. This met our marks. The wrong one is Mg's."], "members": [{"member": "Hf0.5Zr0.5O2", "note": "The polar phase isn't kept in PBEsol and LDA. Its own record lists a doubt. The cell that is listed as the polar phase is strongly distorted, and lies 44% of the way to the tetragonal phase. The cell that is listed as the monoclinic phase is strongly distorted, and lies 25% of the way to the tetragonal phase.", "r²SCAN+rVV10": 43.1, "r²SCAN": 25.2, "HSE06": 14.5}, {"member": "HfO2", "note": "Its own record lists a doubt. The cell that is listed as the polar phase is strongly distorted, and lies 29% of the way to the tetragonal phase.", "r²SCAN+rVV10": 9.5, "r²SCAN": -5.1, "PBEsol": -2.2, "LDA": 13.3, "HSE06": -11.5}, {"member": "ZrO2", "note": "No value, as the polar phase relaxed to a structure nearer to the tetragonal phase."}], "agreement": {"margin": 2.0, "all methods": {"on_each_member's_sign": {"agree": 1, "disagree": 1}, "on_each_pair's_order": {"agree": 1, "disagree": 0}}, "r²SCAN against r²SCAN+rVV10": {"on_each_member's_sign": {"agree": 1, "disagree": 1}, "on_each_pair's_order": {"agree": 1, "disagree": 0}, "mean_difference": -16.2, "mean_absolute_difference_as_percent_of_the_mean_size": 61.8, "mean_absolute_difference_in_changes_between_members_as_percent_of_their_mean_size": 9.8}, "HSE06 against r²SCAN+rVV10": {"on_each_member's_sign": {"agree": 1, "disagree": 1}, "on_each_pair's_order": {"agree": 1, "disagree": 0}, "mean_difference": -24.8, "mean_absolute_difference_as_percent_of_the_mean_size": 94.3, "mean_absolute_difference_in_changes_between_members_as_percent_of_their_mean_size": 22.6}}}, {"quantity": "the tetragonal (P4₂/nmc) phase's energy over the polar phase's, in meV per formula unit", "methods_and_checks": ["DFT, from structures that the learned potential PET-MAD proposed. Each semilocal functional has its own relaxations, and any other method is a single point on those of r²SCAN+rVV10. The nearest checks against measurements follow, for r²SCAN+rVV10. The tetragonal phase's energy over the monoclinic's at 0 K, against the heats of that change in hot HfO2 and ZrO2: 28% too high on 2 values (mark 30%); the change is 98% off. This missed our marks. Whether the dopants with which one lab found a high remanent polarisation (Y, La, Sr, Ba, Nd, Sm and Er) favour polar over monoclinic HfO2, at 6.25%, more than those with a low one (Al, Ga, In, Mg, Co and Ni): 42 of 42 pairs go the right way. This met our marks. The order within either group wasn't tested. Which way HfO2's phases move with more Y, Sr, Ba, Mg or Ce, against experiment: 5 of 6 go the right way. This met our marks. The wrong one is Mg's."], "members": [{"member": "Hf0.5Zr0.5O2", "note": "The polar phase isn't kept in PBEsol and LDA. In r²SCAN+rVV10 the tetragonal cell is nearer to the cubic phase than to the tetragonal one. Its own record lists a doubt. The cell that is listed as the polar phase is strongly distorted, and lies 44% of the way to the tetragonal phase. The cell that is listed as tetragonal is so only on average. It has distorted with the cell's own period, and only 37% of the Hf and Zr that could have eight bonds keep them. An undistorted tetragonal phase would lie higher.", "r²SCAN+rVV10": -54.6, "r²SCAN": -50.2, "HSE06": -49.0}, {"member": "HfO2", "note": "In r²SCAN+rVV10 the tetragonal cell is nearer to the cubic phase than to the tetragonal one. Its own record lists a doubt. The cell that is listed as the polar phase is strongly distorted, and lies 29% of the way to the tetragonal phase. The cell that is listed as tetragonal is so only on average. It has distorted with the cell's own period, and only 31% of the Hf and Zr that could have eight bonds keep them. An undistorted tetragonal phase would lie higher.", "r²SCAN+rVV10": -82.3, "r²SCAN": -77.3, "PBEsol": -74.2, "LDA": -83.7, "HSE06": -77.8}, {"member": "ZrO2", "note": "No value, as the polar phase relaxed to a structure nearer to the tetragonal phase."}], "agreement": {"margin": 2.0, "all methods": {"on_each_member's_sign": {"agree": 2, "disagree": 0}, "on_each_pair's_order": {"agree": 1, "disagree": 0}}, "r²SCAN against r²SCAN+rVV10": {"on_each_member's_sign": {"agree": 2, "disagree": 0}, "on_each_pair's_order": {"agree": 1, "disagree": 0}, "mean_difference": 4.7, "mean_absolute_difference_as_percent_of_the_mean_size": 6.9, "mean_absolute_difference_in_changes_between_members_as_percent_of_their_mean_size": 2.2}, "HSE06 against r²SCAN+rVV10": {"on_each_member's_sign": {"agree": 2, "disagree": 0}, "on_each_pair's_order": {"agree": 1, "disagree": 0}, "mean_difference": 5.05, "mean_absolute_difference_as_percent_of_the_mean_size": 7.4, "mean_absolute_difference_in_changes_between_members_as_percent_of_their_mean_size": 4.0}}}, {"quantity": "the polar phase's gap, in eV", "methods_and_checks": ["DFT, from structures that the learned potential PET-MAD proposed. Each semilocal functional has its own relaxations, and any other method is a single point on those of r²SCAN+rVV10. The gap counts a defect's level. The nearest checks against measurements follow. The HSE06 gap, against a film of Hf0.5Zr0.5O2: 6% too high on 1 value (mark 10%). This met our marks."], "members": [{"member": "Hf0.5Zr0.5O2", "note": "The polar phase isn't kept in PBEsol and LDA. Its own record lists a doubt. The cell that is listed as the polar phase is strongly distorted, and lies 44% of the way to the tetragonal phase.", "r²SCAN+rVV10": 4.04, "r²SCAN": 4.08, "HSE06": 5.17}, {"member": "HfO2", "note": "Its own record lists a doubt. The cell that is listed as the polar phase is strongly distorted, and lies 29% of the way to the tetragonal phase.", "r²SCAN+rVV10": 4.04, "r²SCAN": 4.11, "PBEsol": 3.57, "LDA": 3.52, "HSE06": 5.16}, {"member": "ZrO2", "note": "No value, as the polar phase relaxed to a structure nearer to the tetragonal phase."}], "agreement": {"margin": 0.03, "all methods": {"on_each_member's_sign": {"agree": 2, "disagree": 0}, "on_each_pair's_order": {"agree": 0, "disagree": 0, "too_close_to_tell": 1}}, "r²SCAN against r²SCAN+rVV10": {"on_each_member's_sign": {"agree": 2, "disagree": 0}, "on_each_pair's_order": {"agree": 0, "disagree": 0, "too_close_to_tell": 1}, "mean_difference": 0.055, "mean_absolute_difference_as_percent_of_the_mean_size": 1.4, "mean_absolute_difference_in_changes_between_members_as_percent_of_their_mean_size": null}, "HSE06 against r²SCAN+rVV10": {"on_each_member's_sign": {"agree": 2, "disagree": 0}, "on_each_pair's_order": {"agree": 0, "disagree": 0, "too_close_to_tell": 1}, "mean_difference": 1.12, "mean_absolute_difference_as_percent_of_the_mean_size": 27.8, "mean_absolute_difference_in_changes_between_members_as_percent_of_their_mean_size": null}}}]}